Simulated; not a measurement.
{"formula": "CuCoP2O7", "space_group": "P1", "property": "orbital make-up of the electronic states", "method": {"name": "r²SCAN+U (U = 2.3 eV on Co), with Löwdin's projections of the states", "program": "our DFT code", "known_error": "In our tests on eleven compounds of Cr to Ni, VASP's U, which acts on other orbitals than our DFT code's, gave the d states 1 to 9 points more of the valence edge, in one made the lowest empty state another band's, and moved the d states' centre up by up to 0.4 eV and the anion's p down by up to 0.6 in the five where those were compared, while another choice of orbitals often changes a share by 10 to 60% of itself."}, "notes": ["Our DFT code projects the states on free atoms' orbitals, made orthogonal by Löwdin's method, and our own script averages over energy, so counts and shares are approximate.", "A shell's centre is the mean energy of the middle 80% of its filled states, over all its element's atoms, and its marks are the means around their 10% and 90% points. Its count includes its share of the bonds, so a formally empty shell has one too.", "Energies are from the valence-band top, and states are counted down to −12 eV. A shell may have gaps between its marks, so its centre is a mean and needn't be a level. Weight in a distant band can pull a mark far out, and the centre too.", "The U lowers the filled states of the shell that it acts on and raises the empty ones, so these figures depend on its size.", "The shares of the highest filled and the lowest empty state are means over any states that are degenerate with them. Those within 0.3 eV can differ, since a flatter band nearby can outweigh that state.", "The rest of the states lies in shells that aren't named, such as most elements' outer s, or in no orbital, as between the atoms. Most metals' empty p shells aren't projected on, so their neighbours' counts and shares take in part of that weight.", "The remaining notes are on the crystal's structure and ground state.", "r²SCAN binds monovalent Cu in oxides too weakly against divalent Cu and the metal, by about 0.1 eV for each Cu atom in our test against measurement. So it makes Cu₂O unstable against CuO and Cu, though the real one is stable.", "r²SCAN+U can choose the wrong magnetic order, or give one to a crystal that really has none.", "With a U, an order of the d orbitals can distort a crystal far more than it really does."], "caution": "Some of these results are doubtful; see the notes after them.", "structure": {"cell": {"a": 4.555, "b": 5.231, "c": 5.411, "alpha": 101.29, "beta": 100.87, "gamma": 101.12}, "sites": [["Cu", "1a", 0, 0, 0], ["Co", "1a", 0.9897, 0.6456, 0.4066], ["P", "1a", 0.4231, 0.5123, 0.895], ["P", "1a", 0.6038, 0.1, 0.4763], ["O", "1a", 0.2399, 0.6717, 0.7521], ["O", "1a", 0.243, 0.3541, 0.0467], ["O", "1a", 0.2905, 0.9322, 0.3093], ["O", "1a", 0.5323, 0.3089, 0.6952], ["O", "1a", 0.7277, 0.6955, 0.0681], ["O", "1a", 0.7874, 0.932, 0.6183], ["O", "1a", 0.7883, 0.2535, 0.3249]], "relaxed_in": "r²SCAN+U (U = 2.3 eV on Co)", "starting_structure": "a calculated one from the Materials Project"}, "values": {"filled_shells": {"Cu 3d": {"electrons_per_atom": 9.2, "centre_eV": -1.89, "lower_mark_eV": -4.5, "upper_mark_eV": -0.6}, "Co 3d": {"electrons_per_atom": 7.2, "centre_eV": -2.4, "lower_mark_eV": -5.4, "upper_mark_eV": -0.2}, "P 3p": {"electrons_per_atom": 1.1, "centre_eV": -6.4, "lower_mark_eV": -10.6, "upper_mark_eV": -2.8}, "O 2p": {"electrons_per_atom": 5.1, "centre_eV": -3.93, "lower_mark_eV": -7.8, "upper_mark_eV": -1.1}}, "shares_within_0.3_eV_of_the_valence_band_top_percent": {"Co 3d": 42, "O 2p": 31, "Cu 3d": 24, "P 3p": 1, "the rest": 2}, "shares_within_0.3_eV_of_the_conduction_band_bottom_percent": {"Cu 3d": 68, "O 2p": 25, "P 3p": 1, "Co 3d": 1, "the rest": 5}, "shares_of_the_highest_filled_state_percent": {"Co 3d": 45, "O 2p": 39, "Cu 3d": 14, "the rest": 2}, "shares_of_the_lowest_empty_state_percent": {"Cu 3d": 70, "O 2p": 21, "P 3p": 2, "the rest": 6}}, "ground_state": {"method": "r²SCAN+U", "program": "our DFT code", "energy_above_hull_meV_per_atom": 25, "magnetic_order": "antiferromagnetic"}, "notes_on_the_results": {"notes": ["What a shell has below the lowest energy that is counted, as in the 2s bands of N, O and F, is left out, so its count can be short. That limit may run through a band here, so the marks and centres of P 3p may depend on it.", "The remaining notes are on the crystal's structure and ground state.", "The crystal's relaxation began in space group C2 with 11 atoms in the primitive cell, and didn't keep that symmetry.", "The crystal lies 25 meV per atom above another structure of this formula, one built by analogy with a form of ZnCoP₂O₇, in space group P2_1/c.", "The electrons with a U may settle in several states, and this is the lowest that a search found in this cell.", "The crystal has moments on Cu, which has no U, and in our tests on such compounds the gap in r²SCAN+U was typically a third of HSE06's."]}, "run_times": {"this_property": ["Our DFT code, r²SCAN+U single point with density of states (22 atoms, 75 k-points, 847-point k-mesh for the density of states, spin-polarised): 2.7 min on 16 vCPUs (AMD EPYC)."]}}